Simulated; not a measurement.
{"formula": "CsY(SeO4)2", "space_group": "P-3m1", "property": "point defect", "of": {"defect": "Pr on Y's site"}, "method": {"name": "r²SCAN supercell at one k-point, searched from several starting structures in PBEsol, corrected for its size, and set against HSE06's band edges, with the 4f electrons of Pr held in the core, as many as Pr³⁺ has", "program": "VASP 6.6.1, with our DFT code for the band edges and the permittivity, and pydefect 0.10.1 for the correction", "known_error": "This sort of defect wasn't checked systematically, but donors' levels deeper than 0.1 eV were 0.4 eV from measured ones on average, and anion vacancies' 0.6 eV; any level at which the 4f shell of Pr gains or loses an electron is missing, and so is any charge that needs one; formation energies were 0.5 eV off for Schottky and Frenkel pairs, nearly all in halides, and a like calculation of neutral oxygen vacancies was 0.8 eV off."}, "notes": ["Charges from +2 to −2 were calculated, in a supercell of 48 atoms whose images lie 10.3 Å apart. There, at one mean-value k-point, away from Γ, VASP relaxed 14 defect structures with PBEsol, and then, with r²SCAN, the best at each charge that the defect held. A relaxation stops, often at its first step in the second functional, once it is predicted to gain under 4 meV more in the first or 8 meV in the second, and that gain is counted. One that runs out of steps may have up to 50 meV left. The size correction (after Kumagai and Oba) uses a static permittivity of 5.4 to 6.9 by axis.", "An electron that might trap itself beside it wasn't sought. Only the nearest neighbours are listed, so longer bonds may be left out.", "The remaining notes are on the crystal's structure and ground state.", "The gap in r²SCAN is typically 20 to 30% too narrow, by our tests."], "caution": "Some of these results are doubtful; see the notes after them.", "values": {"stable_charges": null, "transition_levels": null, "formation_energy_with_fermi_level_at_valence_band_top_eV": null, "formation_energy_with_fermi_level_in_mid_gap_eV": null}, "structure": {"cell": {"a": 5.701, "c": 8.629}, "sites": [["Cs", "1a", 0, 0, 0], ["Y", "1b", 0, 0, 0.5], ["Se", "2d", "1/3", "2/3", 0.2735], ["O", "2d", "1/3", "2/3", 0.0866], ["O", "6i", 0.1773, 0.8227, 0.3408]], "relaxed_in": "r²SCAN", "starting_structure": "a calculated one from the Open Quantum Materials Database"}, "ground_state": {"method": "r²SCAN", "program": "our DFT code", "energy_above_hull_meV_per_atom": 9, "magnetic_order": "none"}, "notes_on_the_results": {"notes": ["The band edges are HSE06's, by our DFT code, 6.2 eV apart. Aligned by the mean electrostatic potential, HSE06's valence-band top lies 0.85 eV below r²SCAN's, and its conduction-band bottom 0.44 eV above r²SCAN's, whose gap is 4.86 eV with the supercell's settings. Unless it is said below, a deep level stays put while those edges move, so its depth changes by that edge's shift.", "The defect's levels aren't settled, since at a charge of +2 and −2 the whole cell rearranged. Started from the same rearrangement, the perfect supercell falls by 0.10 eV in PBEsol, so at the search's rough settings the crystal itself isn't stable.", "The study goes on without counting those runs of the defect, so none of the numbers below is settled. That leaves no calculated state at a charge of +2 and −2, though one there may be stable. It may lie far lower, so any formation energy below may be far too high, and any charge beyond those that were calculated is a guess. As the Fermi level rises through the gap, the defect's charge goes from +1 to 0. (+1/0) lies 1.06 eV above the valence-band top and 5.09 eV below the conduction-band bottom: its hole traps itself on a single O (one with 1 Cs, 1 Se and 1 Y neighbours). That comes from the closed shell's own orbital, counted from the band edge, which avoids the self-interaction that spreads such a carrier. This level moves with that edge, so HSE06's shift is no part of its depth. This study doesn't try the perfect crystal, which may trap a hole as deeply by itself.", "At a charge of 0, it has 6 O at 2.34 Å, where Y had 6 O at 2.23 Å. At a charge of +1 the defect has the trapped hole. 66% of its orbital is on one O, with 24% on another O nearby. The first O's bond to Se, of 1.65 Å, lengthens by 0.07 Å, its bond to Y, of 2.22 Å, lengthens by 0.30 Å, and its bond to Cs, of 3.41 Å, lengthens by 0.17 Å. The O moves 0.21 Å relative to those neighbours. Farther out, four O at 2.67 to 6.11 Å move most, by 0.27 to 0.34 Å.", "Formation energy, not settled: 0.68 eV with the Fermi level in mid-gap (−0.38 eV at the valence-band top and 0.68 eV at the conduction-band bottom), with chemical potentials, counted from the elements at 0 K, of −9.29 eV for Pr and −9.22 eV for Y, in equilibrium with solid Cs₂SeO₄ from the Materials Project, solid Y₂(SeO₃)₃ (structure by analogy) and solid CsPr(SeO₄)₂ (structure by analogy). By these energies the crystal can't form from O₂ at 1000 K and 1 bar (−1.10 eV for O), so the growth that needs the least of that gas is taken, whether or not it is the best. Where the energy is below zero, the defect would form until it had moved the Fermi level. The competing phases have Pr only as trivalent, so a real phase with another valence could raise the defect's least cost.", "At a charge of +1 the defect can capture an electron from the conduction-band bottom, which frees 5.09 eV. Its luminescence isn't settled, since its levels aren't, so these numbers are only for information. The atoms then move, by 6.6 amu^½ Å in mass-weighted distance, and give 1.53 eV to phonons, so the emission peaks at 3.56 eV. Of that relaxation, 0.46 eV is the correction for the cell's size, mostly for the ions' polarisation beyond it. The motion and its forces are only those within the cell. By the forces that set off that motion, the phonons' mean energy is 54 meV, and so the Huang–Rhys factor is 28. That makes the band 0.68 eV wide at half its height in the cold, and 0.77 eV at 300 K. The two states' parabolas cross 2.1 eV up, which is the classical barrier to capture without light. Any error in HSE06's gap passes into these energies.", "At a charge of +2 and −2 at least one starting structure didn't settle, or rearranged the whole cell, and is left out. The 4f electrons of Pr are held in the core, so any band edge, level or trapping that they would bring is left out.", "These further numbers aren't settled. States at a charge of +2 and −2 aren't counted, since the whole cell rearranged. If they are counted, then by r²SCAN's own states, at +2, 0, −1 and −2, without the trapped one, (+2/0) lies 0.26 eV above the valence-band top, and (0/−2) lies 2.13 eV below the conduction-band bottom. A rearranged cell's energy may include the 0.10 eV that the perfect supercell gains too.", "The remaining notes are on the crystal's structure and ground state.", "The crystal lies 9 meV per atom above another structure of this formula, one from Alexandria in space group P-3."]}, "run_times": {"this_property": ["Our DFT code, r²SCAN single point (12 atoms, 48 k-points): 8 s on 4 vCPUs (Intel Xeon).", "Our DFT code, HSE06 single point with band energies (12 atoms, 36 k-points, bands at 2 k-points): 37 s on 16 vCPUs (Intel Xeon).", "Our DFT code, r²SCAN single point with band energies (12 atoms, 100 k-points, bands at 4 k-points): 11 s on 4 vCPUs (Intel Xeon).", "Our DFT code, r²SCAN DFPT Γ-point phonons, permittivity and Born charges with their ground state (12 atoms, 48 k-points, further k-points of its own for the field's response): 26 s on 16 vCPUs (Intel Xeon).", "pydefect, finite-size charge corrections, 19 runs: 2 to 3 s each on 4 vCPUs, summing to 45 s.", "Its runs, timed or not, include those on the perfect crystal, and any on an element, but not those behind its hull of competing phases."]}}